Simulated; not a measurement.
{"formula": "K2Na3OsO6", "space_group": "C2/m", "property": "altermagnetism and spin splitting", "method": {"name": "r²SCAN", "program": "dft", "known_error": "Its classing of a given order agreed with a second analysis for all 137 antiferromagnets in our tests, so it is as sure as the calculated order and structure."}, "notes": ["These values belong to the calculated collinear order, which may well not be the real one, and another order would have others.", "In the calculated order, spins are opposed in all of the Os–Os pairs at 5.58 Å and in none at 6.15 Å. The real crystal's pattern can be another.", "The values leave out spin–orbit coupling.", "The remaining notes are on the crystal's structure and ground state.", "The magnetic orders were compared without spin–orbit coupling, which is strong on Os, and can change which is lowest.", "r²SCAN can choose the wrong magnetic order, or give one to a crystal that really has none."], "caution": "The crystal's structure or ground state is in some doubt; see the notes after the results.", "structure": {"cell": {"a": 6.147, "b": 10.796, "c": 5.583, "beta": 112.29}, "sites": [["K", "4g", 0, 0.1699, 0], ["Na", "2c", 0, 0, 0.5], ["Na", "4h", 0, 0.3484, 0.5], ["Os", "2b", 0, 0.5, 0], ["O", "4i", 0.3164, 0, 0.1972], ["O", "8j", 0.1984, 0.3751, 0.2261]], "relaxed_in": "r²SCAN", "starting_structure": "a calculated one from the Alexandria database"}, "values": {"is_altermagnet": false, "largest_spin_moment_within_a_sphere_μB": 0.4}, "ground_state": {"method": "r²SCAN", "program": "dft", "energy_above_hull_meV_per_atom": 47, "magnetic_order": "antiferromagnetic"}, "notes_on_the_results": {"notes": ["It isn't an altermagnet, since a translation takes one spin's atoms to the other's, which makes the two spins' bands the same at every k-point. None of the orders that were searched is one.", "The remaining notes are on the crystal's structure and ground state.", "Without a U, the gap in r²SCAN of a compound with moments on an open d shell can be several times too narrow."]}}